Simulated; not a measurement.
{"material": "amorphous Dy₀.₆Ga₀.₄O₁.₅ on Si", "family": "amorphous insulators on silicon, germanium and other cubic channels", "design": {"channel": "Si", "host": "Dy", "guest": "Ga", "share": 0.4, "nitrogen": 0}, "what": "one cell of amorphous Dy₀.₆Ga₀.₄O₁.₅", "formula": "Dy25Ga17O63", "method": "Quenched from the melt with the learned potential PET-MAD, which also gave the vibrations, and relaxed with its cell in r²SCAN (our DFT code). The gap with vibrations is from one snapshot, so its difference from the gap at rest is noisy. A gap is at Γ. It passes over one filled level for every 20 anions, and up to as many empty ones that are spread over fewer than ten atoms. The optical permittivity is from r²SCAN in VASP.", "check_against_measurements": {"summary": "This method failed its check, against internal photoemission from one group on 12 channels and photoemission from seven groups on silicon. Between channels, a change in the insulator's conduction edge over the channel's valence edge was 0.68 eV off (root mean square), where 0.5 was allowed and predicting no change gives 0.70. A change of insulator was 0.69 eV off for electrons, against 0.64, and 0.87 for holes, against 0.92. Without silica, both were about twice as far off as predicting no change. Against internal photoemission, the conduction edges of insulators other than silica lay 0.5 eV too low on silicon, on average, and 0.5 eV too high on germanium. Barriers for holes were 0.7 eV too high on average, and Al₂O₃'s and HfO₂'s on silicon 0.9 to 2.3 eV too high. Nine of the alloy channels weren't compared, SiGe among them. The channel's gap, which the barrier for electrons subtracts, is unchecked, as are the density, the permittivity and the bonds.", "properties": {}}, "known_limit": "Where our DFT code holds a lanthanide's 4f shell in the core, it uses pslibrary's PAW files with an added f projector. That projector was set by agreement with VASP, so a repeat in VASP isn't wholly independent.", "caveats": ["The learned potential treated Dy as Y. DFT has Dy with its 4f shell in the core, so the edges leave out any 4f levels.", "By our own rule, a cell is partly crystallised if its cations' strongest Bragg peak is over half a perfect crystal's. Glassy ones have 0.15 to 0.4 of it, and some lie between.", "The hybrid's gaps of these glasses can miss those of real films by about 2 eV either way. Silica's is 9.9 eV against a measured 8.9 (Afanas'ev and Stesmans, 2000)."], "quench_ps": 13.8, "partly_crystallised": false, "density_g_cm3": 7.187, "optical_permittivity_zz": 3.654, "gap_ev": {"r2scan": 3.514, "hse06": 4.567, "dielectric_dependent_pbe0": 5.526, "dielectric_dependent_pbe0_with_vibrations": 5.347}, "cations": {"Dy": {"anions_around": 6.68, "median_bond_angstrom": 2.305}, "Ga": {"anions_around": 4.235, "median_bond_angstrom": 1.863}}, "largest_force_left_ev_angstrom": 0.038, "structure_from_learned_potential": {"lattice_angstrom": [[11.366, 0.0, 0.0], [0.0, 11.366, 0.0], [0.0, 0.0, 11.366]], "sites_fractional": [["O", 0.1401, 0.4785, 0.3275], ["Dy", 0.5081, 0.5376, 0.2121], ["Dy", 0.5893, 0.8219, 0.849], ["Ga", 0.4342, 0.3331, 0.7168], ["Dy", 0.6676, 0.202, 0.5783], ["O", 0.3761, 0.5724, 0.0759], ["O", 0.2023, 0.7065, 0.5248], ["Dy", 0.5331, 0.5587, 0.6009], ["O", 0.0385, 0.9819, 0.24], ["O", 0.5816, 0.4563, 0.4218], ["Dy", 0.2303, 0.9834, 0.1921], ["O", 0.496, 0.1701, 0.6909], ["O", 0.7316, 0.0132, 0.5277], ["Dy", 0.6227, 0.1616, 0.8628], ["O", 0.0004, 0.4691, 0.8441], ["O", 0.3726, 0.6227, 0.3383], ["O", 0.1385, 0.0224, 0.0056], ["O", 0.1175, 0.5264, 0.0768], ["O", 0.1976, 0.1931, 0.1719], ["Dy", 0.8859, 0.9629, 0.3683], ["O", 0.006, 0.054, 0.7756], ["O", 0.3671, 0.9842, 0.0467], ["Dy", 0.016, 0.6626, 0.4839], ["O", 0.031, 0.2688, 0.6672], ["O", 0.5386, 0.3353, 0.1944], ["O", 0.8157, 0.1119, 0.2554], ["O", 0.0546, 0.6942, 0.2885], ["Ga", 0.2473, 0.2316, 0.3249], ["O", 0.3516, 0.3565, 0.3459], ["O", 0.5525, 0.0476, 0.1978], ["O", 0.4148, 0.7448, 0.8894], ["Dy", 0.0287, 0.6678, 0.8582], ["Ga", 0.7525, 0.4611, 0.4252], ["Ga", 0.2515, 0.6948, 0.6859], ["O", 0.4018, 0.6926, 0.6304], ["O", 0.5794, 0.7504, 0.504], ["O", 0.9098, 0.5132, 0.4157], ["O", 0.8179, 0.8663, 0.1956], ["Ga", 0.7843, 0.6721, 0.6752], ["O", 0.7361, 0.3483, 0.8802], ["Dy", 0.2716, 0.5048, 0.4572], ["Ga", 0.5069, 0.3275, 0.3581], ["O", 0.9588, 0.8352, 0.9403], ["O", 0.5967, 0.8335, 0.0629], ["O", 0.4736, 0.4735, 0.8353], ["O", 0.6771, 0.1926, 0.0529], ["Ga", 0.3784, 0.5855, 0.9134], ["Dy", 0.3767, 0.8037, 0.457], ["O", 0.901, 0.6343, 0.0924], ["Ga", 0.0032, 0.9894, 0.9235], ["Dy", 0.9977, 0.8028, 0.1415], ["Dy", 0.0175, 0.3488, 0.4837], ["O", 0.3396, 0.0965, 0.3169], ["O", 0.6354, 0.5418, 0.06], ["Dy", 0.2706, 0.1677, 0.9422], ["Ga", 0.4736, 0.9042, 0.138], ["O", 0.851, 0.785, 0.4495], ["Dy", 0.7385, 0.0097, 0.0897], ["O", 0.9252, 0.3541, 0.0769], ["O", 0.4574, 0.2088, 0.9713], ["Dy", 0.9239, 0.2422, 0.825], ["Ga", 0.5244, 0.1934, 0.1143], ["O", 0.6718, 0.9874, 0.9055], ["O", 0.1657, 0.2226, 0.4647], ["O", 0.6691, 0.6159, 0.7797], ["Ga", 0.8234, 0.2567, 0.3184], ["Dy", 0.1595, 0.406, 0.7385], ["O", 0.8976, 0.0939, 0.994], ["O", 0.9816, 0.2862, 0.2996], ["Dy", 0.8583, 0.9755, 0.6731], ["O", 0.0992, 0.2701, 0.9327], ["O", 0.1595, 0.7885, 0.7802], ["Dy", 0.267, 0.8707, 0.9205], ["Dy", 0.9762, 0.4975, 0.2279], ["Ga", 0.6376, 0.461, 0.8228], ["Dy", 0.229, 0.6326, 0.1934], ["Dy", 0.7294, 0.7004, 0.1199], ["Dy", 0.7309, 0.3779, 0.0751], ["O", 0.6028, 0.3757, 0.6792], ["O", 0.7303, 0.5838, 0.5438], ["O", 0.9855, 0.0024, 0.5314], ["Ga", 0.7133, 0.7089, 0.4238], ["Dy", 0.1352, 0.0879, 0.6105], ["O", 0.2917, 0.9785, 0.5674], ["O", 0.9414, 0.6801, 0.6859], ["Ga", 0.0497, 0.4148, 0.9894], ["O", 0.5205, 0.929, 0.7049], ["O", 0.3778, 0.4329, 0.6013], ["O", 0.5695, 0.1925, 0.4098], ["O", 0.6647, 0.6453, 0.2868], ["Dy", 0.0101, 0.1702, 0.1407], ["O", 0.7672, 0.4016, 0.2657], ["O", 0.7282, 0.8255, 0.6916], ["O", 0.8022, 0.3041, 0.4782], ["O", 0.2964, 0.2816, 0.7825], ["Ga", 0.3962, 0.0304, 0.6797], ["O", 0.188, 0.7953, 0.0898], ["O", 0.2924, 0.0321, 0.805], ["Ga", 0.4894, 0.0622, 0.3535], ["Ga", 0.6159, 0.8998, 0.572], ["O", 0.111, 0.4917, 0.5745], ["O", 0.2387, 0.5749, 0.8143], ["O", 0.5055, 0.9533, 0.4623], ["O", 0.7753, 0.1485, 0.7307], ["O", 0.3787, 0.8587, 0.2607]]}, "structure_after_r2scan": {"lattice_angstrom": [[11.618, -0.29, 0.312], [-0.29, 11.084, -0.277], [0.312, -0.277, 11.246]], "sites_fractional": [["O", 0.1416, 0.4846, 0.3538], ["Dy", 0.4855, 0.5224, 0.198], ["Dy", 0.5803, 0.8325, 0.8443], ["Ga", 0.4447, 0.3187, 0.7179], ["Dy", 0.6697, 0.2081, 0.5806], ["O", 0.3632, 0.5742, 0.0812], ["O", 0.1892, 0.7447, 0.4876], ["Dy", 0.527, 0.5536, 0.6255], ["O", 0.0294, 0.9769, 0.2333], ["O", 0.5978, 0.4437, 0.4576], ["Dy", 0.2212, 0.9759, 0.1912], ["O", 0.5056, 0.1578, 0.6971], ["O", 0.7295, 0.0202, 0.5236], ["Dy", 0.6324, 0.1897, 0.8633], ["O", 0.0016, 0.4483, 0.8499], ["O", 0.3748, 0.617, 0.3346], ["O", 0.1342, 0.0196, 0.0039], ["O", 0.1145, 0.5281, 0.1028], ["O", 0.2048, 0.1887, 0.1702], ["Dy", 0.8723, 0.9656, 0.3552], ["O", 0.0107, 0.0456, 0.7644], ["O", 0.3602, 0.9812, 0.0439], ["Dy", 0.0012, 0.7042, 0.4741], ["O", 0.0477, 0.2681, 0.6671], ["O", 0.5686, 0.3416, 0.2057], ["O", 0.8167, 0.1148, 0.2473], ["O", 0.0407, 0.6926, 0.2834], ["Ga", 0.2594, 0.2329, 0.3185], ["O", 0.3735, 0.3613, 0.3257], ["O", 0.5477, 0.0512, 0.1917], ["O", 0.4073, 0.7495, 0.8907], ["Dy", 0.0282, 0.6493, 0.8294], ["Ga", 0.7661, 0.46, 0.4498], ["Ga", 0.2178, 0.6813, 0.6332], ["O", 0.3672, 0.6486, 0.5899], ["O", 0.5673, 0.7389, 0.5141], ["O", 0.9219, 0.5222, 0.4436], ["O", 0.8138, 0.8674, 0.1755], ["Ga", 0.7769, 0.6852, 0.6811], ["O", 0.7377, 0.3715, 0.8905], ["Dy", 0.2896, 0.4924, 0.4602], ["Ga", 0.521, 0.331, 0.3678], ["O", 0.9756, 0.8155, 0.933], ["O", 0.5922, 0.8373, 0.0557], ["O", 0.4663, 0.4964, 0.8281], ["O", 0.6921, 0.2046, 0.0518], ["Ga", 0.3606, 0.5896, 0.9195], ["Dy", 0.3829, 0.7946, 0.4448], ["O", 0.8708, 0.6047, 0.1081], ["Ga", 0.0094, 0.9798, 0.9117], ["Dy", 0.9879, 0.7871, 0.1322], ["Dy", 0.0319, 0.3675, 0.4919], ["O", 0.3369, 0.0905, 0.3176], ["O", 0.6208, 0.5349, 0.0359], ["Dy", 0.2814, 0.1643, 0.9549], ["Ga", 0.4629, 0.9039, 0.1277], ["O", 0.8293, 0.783, 0.4231], ["Dy", 0.7361, 0.0154, 0.0777], ["O", 0.9345, 0.3436, 0.0795], ["O", 0.4671, 0.2222, 0.9833], ["Dy", 0.9344, 0.2472, 0.8333], ["Ga", 0.5404, 0.1993, 0.1165], ["O", 0.6662, 0.0037, 0.8955], ["O", 0.1796, 0.2447, 0.4635], ["O", 0.6649, 0.6359, 0.7959], ["Ga", 0.8362, 0.2596, 0.322], ["Dy", 0.1837, 0.3936, 0.7521], ["O", 0.9039, 0.0847, 0.9859], ["O", 0.993, 0.2861, 0.3076], ["Dy", 0.8526, 0.9896, 0.6667], ["O", 0.1151, 0.2699, 0.9371], ["O", 0.1642, 0.7694, 0.7595], ["Dy", 0.2552, 0.8576, 0.9144], ["Dy", 0.9795, 0.4944, 0.2435], ["Ga", 0.6253, 0.484, 0.8656], ["Dy", 0.2273, 0.6494, 0.2112], ["Dy", 0.7138, 0.7025, 0.1155], ["Dy", 0.7523, 0.4, 0.0852], ["O", 0.6046, 0.37, 0.7081], ["O", 0.7241, 0.5931, 0.5513], ["O", 0.9837, 0.9904, 0.5162], ["Ga", 0.6921, 0.6957, 0.4187], ["Dy", 0.1344, 0.0878, 0.5932], ["O", 0.3001, 0.9971, 0.5609], ["O", 0.9316, 0.6921, 0.6768], ["Ga", 0.0638, 0.4189, 0.9951], ["O", 0.5038, 0.9114, 0.69], ["O", 0.3868, 0.4047, 0.5993], ["O", 0.5594, 0.1906, 0.4232], ["O", 0.6378, 0.6376, 0.2768], ["Dy", 0.0177, 0.1648, 0.1337], ["O", 0.7861, 0.4082, 0.2836], ["O", 0.7224, 0.8388, 0.6848], ["O", 0.8156, 0.3037, 0.4877], ["O", 0.3114, 0.2718, 0.7952], ["Ga", 0.3942, 0.0267, 0.6841], ["O", 0.1791, 0.795, 0.0931], ["O", 0.2961, 0.0201, 0.8152], ["Ga", 0.4815, 0.0601, 0.354], ["Ga", 0.6114, 0.9012, 0.562], ["O", 0.1406, 0.5226, 0.6111], ["O", 0.2145, 0.5575, 0.8643], ["O", 0.525, 0.9339, 0.428], ["O", 0.7864, 0.1658, 0.7276], ["O", 0.3621, 0.8441, 0.2483]]}, "run_times": ["r²SCAN and HSE06 on the channel's crystal in our DFT code (8 atoms): 26 s on 16 vCPUs (Intel Xeon).", "melt, quench and vibrations of the glass with PET-MAD, 6 runs (105 atoms): 1,174 to 2,427 s each on 4 vCPUs (AMD EPYC, Intel Xeon).", "r²SCAN relaxation of the glass in our DFT code, 6 runs (105 atoms): 135 to 325 s each on 16 vCPUs (AMD EPYC, Intel Xeon).", "levels of the glass in our DFT code, once with HSE06 and twice with dielectric-dependent PBE0, 6 runs (105 atoms): 336 to 485 s each on 16 vCPUs (AMD EPYC, Intel Xeon).", "melt and quench of the insulator on the channel with PET-MAD, 10 runs (224 atoms): 1,111 to 2,996 s each on 16 vCPUs (AMD EPYC).", "r²SCAN relaxation of the stack in our DFT code, 10 runs (224 atoms): 106 to 343 s each on 16 vCPUs (AMD EPYC, Intel Xeon)."]}